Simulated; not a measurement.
{"formula": "CoTeSe2", "space_group": "P2_1/m", "property": "orbital make-up of the electronic states", "method": {"name": "r²SCAN+rVV10, with Löwdin's projections of the states", "program": "our DFT code", "known_error": "In our tests on 61 crystals, our DFT code and VASP agreed within 0.05 eV on a centre and 1 point on a share nine times in ten, but another choice of orbitals often changes a share by 10 to 60% of itself, and typically moves a centre by 0.1 eV, or by 0.3 for an early metal's d and 0.7 for a metal's p."}, "notes": ["Our DFT code projects the states on free atoms' orbitals, made orthogonal by Löwdin's method, and our own script averages over energy, so counts and shares are approximate.", "A shell's centre is the mean energy of the middle 80% of its filled states, over all its element's atoms, and its marks are the means around their 10% and 90% points. Its count includes its share of the bonds, so a formally empty shell has one too.", "Energies are from the Fermi level, and states are counted down to −12 eV, or −17 for Te 5s, Te 5p and Se 4p. A shell may have gaps between its marks, so its centre is a mean and needn't be a level. Weight in a distant band can pull a mark far out, and the centre too.", "Densities of states are of both spins, and are converged to about 5%, except beside narrow peaks and in dips. Those at the Fermi level are averaged over about 0.1 eV, so beside a steep edge they take in its tail.", "The rest of the states lies in shells that aren't named, such as most elements' outer s, or in no orbital, as between the atoms. Most metals' empty p shells aren't projected on, so their neighbours' counts and shares take in part of that weight.", "These states are calculated without spin–orbit coupling, which would split Se 4p and Te 5p."], "values": {"filled_shells": {"Co 3d": {"electrons_per_atom": 7.7, "centre_eV": -1.73, "lower_mark_eV": -3.9, "upper_mark_eV": -0.6}, "Te 5s": {"electrons_per_atom": 1.9, "centre_eV": -11.47, "lower_mark_eV": -14.0, "upper_mark_eV": -7.0}, "Te 5p": {"electrons_per_atom": 3.9, "centre_eV": -3.18, "lower_mark_eV": null, "upper_mark_eV": -0.7}, "Se 4p": {"electrons_per_atom": 4.4, "centre_eV": -3.49, "lower_mark_eV": -5.8, "upper_mark_eV": -0.8}}, "states_at_the_fermi_level_per_eV_per_atom": 0.48, "mean_states_per_eV_per_atom_in_ranges_from_the_fermi_level": {"−1.5 to 0 eV": 1.17, "−0.3 to 0 eV": 0.6, "0 to 0.3 eV": 0.43, "0 to 1.5 eV": 0.37}, "shares_at_the_fermi_level_percent": {"Se 4p": 43, "Co 3d": 34, "Te 5p": 19, "Te 5s": 1, "the rest": 3}, "states_at_the_fermi_level_per_eV_per_atom_of_its_element": {"Co 3d": 0.66, "Te 5s": 0.021, "Te 5p": 0.37, "Se 4p": 0.41}}, "structure": {"cell": {"a": 5.817, "b": 3.625, "c": 8.685, "beta": 97.08}, "sites": [["Co", "2e", 0.238, 0.25, 0.0088], ["Te", "2e", 0.3583, 0.25, 0.564], ["Se", "2e", 0.6217, 0.25, 0.1324], ["Se", "2e", 0.8854, 0.25, 0.8454]], "relaxed_in": "r²SCAN+rVV10", "starting_structure": "a calculated one from the Alexandria database"}, "ground_state": {"method": "r²SCAN+rVV10", "program": "our DFT code", "energy_above_hull_meV_per_atom": 125, "magnetic_order": "none"}, "notes_on_the_results": {"notes": ["Part of Te 5p lies far down, among the s bands, which pull its lower mark down to −7.3 eV, so that isn't given as a value.", "Within 1.5 eV of the Fermi level the density of states, per eV and atom and averaged over about 0.1 eV, is highest (1.98) at −1.20 eV. It stays above half of that from −1.43 to −0.73 eV. Within 1.5 eV of the Fermi level it is lowest (0.27) at +0.45 eV.", "The remaining notes are on the crystal's structure and ground state.", "The crystal's relaxation began in space group P-1 with 8 atoms in the primitive cell, and ended within 0.03 Å of the higher symmetry of space group P2_1/m."]}, "run_times": {"this_property": ["Our DFT code, r²SCAN+rVV10 single point with density of states (8 atoms, 240 k-points, 1,728-point k-mesh for the density of states): 57 s on 16 vCPUs (AMD EPYC)."]}}